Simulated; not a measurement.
{"formula": "LuP3O9", "space_group": "Cc", "property": "electric field gradients and quadrupole couplings", "method": {"name": "r²SCAN", "program": "dft", "known_error": "In our tests on 74 crystals, 83 quadrupole couplings of various elements lay typically 10% from the measured ones, and within 25% four times in five, though small ones can be far off."}, "notes": ["The gradients are for atoms at rest. Vzz is the tensor's principal value of largest size. A coupling is the size of eQVzz/h, for the isotope's tabulated quadrupole moment Q (Stone, IAEA, INDC(NDS)-0833, 2021). A site's number counts its element's sites in the structure's order.", "Spin–orbit coupling is left out, which can move the gradients at and beside Lu. In our tests it moved some heavy elements' by next to nothing, and Bi's in Bi₂Se₃ by over half.", "The remaining notes are on the crystal's structure and ground state.", "The gap in r²SCAN is typically 20 to 30% too narrow, by our tests."], "caution": "The crystal's structure or ground state is in some doubt; see the notes after the results.", "values": {"sites": {"Lu": {"Vzz_1e21_V_per_m2": -6.73, "asymmetry": 0.52, "isotope": "175Lu", "quadrupole_coupling_size_MHz": 568, "highest_NQR_line_MHz": 118}, "P1": {"Vzz_1e21_V_per_m2": -7.12, "asymmetry": 0.58}, "P2": {"Vzz_1e21_V_per_m2": -6.95, "asymmetry": 0.75}, "P3": {"Vzz_1e21_V_per_m2": -6.89, "asymmetry": 0.57}, "O1": {"Vzz_1e21_V_per_m2": 8.95, "asymmetry": 0.03, "Vzz_axis": "towards a neighbouring P", "isotope": "17O", "quadrupole_coupling_size_MHz": 5.54, "highest_NQR_line_MHz": 1.66}, "O2": {"Vzz_1e21_V_per_m2": 9.05, "asymmetry": 0.24, "Vzz_axis": "towards a neighbouring P", "isotope": "17O", "quadrupole_coupling_size_MHz": 5.6, "highest_NQR_line_MHz": 1.66}, "O3": {"Vzz_1e21_V_per_m2": 8.95, "asymmetry": 0.06, "Vzz_axis": "towards a neighbouring P", "isotope": "17O", "quadrupole_coupling_size_MHz": 5.54, "highest_NQR_line_MHz": 1.66}, "O4": {"Vzz_1e21_V_per_m2": 14.8, "asymmetry": 0.31, "Vzz_axis": "at 17° to its shortest bond (to P)", "isotope": "17O", "quadrupole_coupling_size_MHz": 9.14, "highest_NQR_line_MHz": 2.69}, "O5": {"Vzz_1e21_V_per_m2": 14.1, "asymmetry": 0.37, "Vzz_axis": "at 21° to its shortest bond (to P)", "isotope": "17O", "quadrupole_coupling_size_MHz": 8.7, "highest_NQR_line_MHz": 2.55}, "O6": {"Vzz_1e21_V_per_m2": 14.5, "asymmetry": 0.3, "Vzz_axis": "at 20° to its shortest bond (to P)", "isotope": "17O", "quadrupole_coupling_size_MHz": 8.95, "highest_NQR_line_MHz": 2.64}, "O7": {"Vzz_1e21_V_per_m2": 8.98, "asymmetry": 0.17, "Vzz_axis": "towards a neighbouring P", "isotope": "17O", "quadrupole_coupling_size_MHz": 5.56, "highest_NQR_line_MHz": 1.66}, "O8": {"Vzz_1e21_V_per_m2": 8.63, "asymmetry": 0.13, "Vzz_axis": "towards a neighbouring P", "isotope": "17O", "quadrupole_coupling_size_MHz": 5.34, "highest_NQR_line_MHz": 1.6}, "O9": {"Vzz_1e21_V_per_m2": 8.8, "asymmetry": 0.18, "Vzz_axis": "towards a neighbouring P", "isotope": "17O", "quadrupole_coupling_size_MHz": 5.45, "highest_NQR_line_MHz": 1.62}}}, "structure": {"cell": {"a": 14.032, "b": 6.687, "c": 9.972, "beta": 127.51}, "sites": [["Lu", "4a", 0, 0.2338, 0], ["P", "4a", 0.1499, 0.4129, 0.8336], ["P", "4a", 0.2574, 0.0778, 0.773], ["P", "4a", 0.3497, 0.3951, 0.6651], ["O", "4a", 0.0626, 0.3226, 0.8542], ["O", "4a", 0.1024, 0.4863, 0.1709], ["O", "4a", 0.1359, -0.0075, 0.1275], ["O", "4a", 0.2291, 0.4289, 0.4798], ["O", "4a", 0.2476, 0.2489, 0.876], ["O", "4a", 0.3213, 0.1828, 0.7037], ["O", "4a", 0.3441, 0.0718, 0.3988], ["O", "4a", 0.3633, 0.4531, 0.285], ["O", "4a", 0.4524, 0.3716, 0.6594]], "relaxed_in": "r²SCAN", "starting_structure": "a calculated one from the Materials Project"}, "ground_state": {"method": "r²SCAN", "program": "dft", "energy_above_hull_meV_per_atom": 11, "magnetic_order": "none"}, "notes_on_the_results": {"notes": ["By Löwdin's projections, O4's p orbital along the axis of Vzz holds 1.48 electrons, and the two across it 1.82 each on average; O5's p orbital along the axis of Vzz holds 1.48 electrons, and the two across it 1.81 each on average; O6's p orbital along the axis of Vzz holds 1.48 electrons, and the two across it 1.82 each on average. These counts move charge from anions to cations, so they compare only between sites with like neighbours, and to about 0.03 electron. In our tests such counts followed large changes of a gradient, but not always those of about 10%.", "The remaining notes are on the crystal's structure and ground state.", "The crystal lies 11 meV per atom above another structure of this formula, one from the Materials Project in space group P2_1/m."]}, "run_times": {"this_property": ["r²SCAN single point with electric field gradients (26 atoms, 108 k-points): 15 s on 16 vCPUs (AMD EPYC).", "r²SCAN single point (26 atoms, 108 k-points): 29 s on 16 vCPUs (AMD EPYC).", "Together these used 12 vCPU-minutes."]}}